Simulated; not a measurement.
{"formula": "Sc6In2CO", "space_group": "Fm-3m", "property": "orbital make-up of the electronic states", "method": {"name": "r²SCAN, with Löwdin's projections of the states", "program": "our DFT code", "known_error": "In our tests on 61 crystals, our DFT code and VASP agreed within 0.05 eV on a centre and 1 point on a share nine times in ten, but another choice of orbitals often changes a share by 10 to 60% of itself, and typically moves a centre by 0.1 eV, or by 0.3 for an early metal's d and 0.7 for a metal's p."}, "notes": ["Our DFT code projects the states on free atoms' orbitals, made orthogonal by Löwdin's method, and our own script averages over energy, so counts and shares are approximate.", "A shell's centre is the mean energy of the middle 80% of its filled states, over all its element's atoms, and its marks are the means around their 10% and 90% points. Its count includes its share of the bonds, so a formally empty shell has one too.", "What a shell has below the lowest energy that is counted, as in the 2s bands of N, O and F, is left out, so its count can be short.", "Energies are from the Fermi level, and states are counted down to −12 eV, or −17 for In 5s. A shell may have gaps between its marks, so its centre is a mean and needn't be a level. Weight in a distant band can pull a mark far out, and the centre too.", "Densities of states are of both spins, and are converged to about 5%, except beside narrow peaks and in dips. Those at the Fermi level are averaged over about 0.1 eV, so beside a steep edge they take in its tail.", "The rest of the states lies in shells that aren't named, such as most elements' outer s, or in no orbital, as between the atoms. Most metals' empty p shells aren't projected on, so their neighbours' counts and shares take in part of that weight.", "The d shell of Sc is wide enough to take in part of the neighbours' states, so its weight in the filled states and at the Fermi level can be too high.", "These states are calculated without spin–orbit coupling, which would split In 5p."], "values": {"filled_shells": {"Sc 3d": {"electrons_per_atom": 1.8, "centre_eV": -2.24, "lower_mark_eV": -6.4, "upper_mark_eV": -0.3}, "In 5s": {"electrons_per_atom": 1.2, "centre_eV": -6.32, "lower_mark_eV": -7.2, "upper_mark_eV": -4.7}, "In 5p": {"electrons_per_atom": 2.9, "centre_eV": -2.15, "lower_mark_eV": -4.0, "upper_mark_eV": -1.3}, "C 2p": {"electrons_per_atom": 3.5, "centre_eV": -3.14, "lower_mark_eV": -3.7, "upper_mark_eV": -2.1}, "O 2p": {"electrons_per_atom": 5.0, "centre_eV": -6.77, "lower_mark_eV": -7.1, "upper_mark_eV": -5.5}}, "states_at_the_fermi_level_per_eV_per_atom": 0.48, "mean_states_per_eV_per_atom_in_ranges_from_the_fermi_level": {"−1.5 to 0 eV": 0.4, "−0.3 to 0 eV": 0.44, "0 to 0.3 eV": 0.56, "0 to 1.5 eV": 0.99}, "shares_at_the_fermi_level_percent": {"Sc 3d": 94, "C 2p": 1, "the rest": 4}, "states_at_the_fermi_level_per_eV_per_atom_of_its_element": {"Sc 3d": 0.76, "In 5s": 0.001, "In 5p": 0.008, "C 2p": 0.026, "O 2p": 0.023}}, "structure": {"cell": {"a": 8.973}, "sites": [["Sc", "24e", 0.2485, 0, 0], ["In", "8c", 0.25, 0.25, 0.25], ["C", "4a", 0, 0, 0], ["O", "4b", 0.5, 0.5, 0.5]], "relaxed_in": "r²SCAN", "starting_structure": "a calculated one from the Alexandria database"}, "ground_state": {"method": "r²SCAN", "program": "our DFT code", "energy_above_hull_meV_per_atom": 0, "magnetic_order": "none"}, "notes_on_the_results": {"notes": ["Within 1.5 eV of the Fermi level the density of states, per eV and atom and averaged over about 0.1 eV, is highest (1.98) at +1.25 eV. It stays above half of that from +0.73 to +1.38 eV. Within 1.5 eV of the Fermi level it is lowest (0.045) at −0.75 eV."]}, "run_times": {"this_property": ["Our DFT code, r²SCAN single point with density of states (10 atoms, 7×7×7 k-mesh, 13×13×13 k-mesh for the density of states): 27 s on 4 vCPUs (AMD EPYC)."]}}